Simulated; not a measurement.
{"formula": "RbNp(PO4)2", "space_group": "C2/m", "property": "relaxed structure and formation energy", "method": {"name": "r²SCAN", "program": "dft", "known_error": "On compounds of Pa to Cm in our tests, with or without rVV10, it missed over 50 measured formation enthalpies by 0.07 to 0.08 eV per atom and 147 volumes by 2.2% on average."}, "notes": ["A learned potential took the relaxation's first steps, and DFT finished it. No distortion of lower symmetry was looked for, except any that an order of spins or orbitals brings, so the crystal may be unstable against one.", "The values with spin–orbit coupling rest on a further run, with no atom moved and the spins started along c. All the others leave it out. With Pa to Cm we haven't tested the coupling's effect on the formation energy against measurement, and it can differ much between functionals and between programs.", "The hull is built from a list of measured and predicted phases of these elements, in the same method. Most of those were relaxed by a learned potential and then loosely by DFT, which in a few left the potential's cell as it was.", "In our tests the cohesive energies of Th to Cm missed by up to 1 eV per atom.", "A label such as O1 counts that element's sites, in the structure's order.", "The formation energy is relative to bcc Rb, α-Np, black P (measured enthalpies usually start from red P or else from white P, which lies higher) and O₂ molecules.", "Our list of phases has no other structure of this formula, so none was compared.", "A partly filled 5f shell has several states in r²SCAN, and a calculation can end in one that is up to 0.1 eV per atom above the lowest, with another gap and another ranking of the magnetic orders.", "The moments on neptunium are the spins alone, without the orbital moment, which opposes the spin and is usually as large or larger. The real moments on neptunium, and their order, may be quite different, or they may vanish.", "Neptunium has no stable isotope, so this crystal is radioactive.", "With spin–orbit coupling a gap in r²SCAN is usually too narrow, so it needn't be nearer the real one than the gap without.", "r²SCAN can choose the wrong magnetic order, or give one to a crystal that really has none."], "caution": "Some of these results are doubtful; see the notes after them.", "values": {"formation_energy_eV_per_atom": -2.679, "energy_above_hull_meV_per_atom": 25, "cohesive_energy_eV_per_atom": 5.56, "band_gap_eV": 1.11, "gap_is_direct": true, "least_direct_gap_eV": 1.11, "density_g_per_cm3": 4.16, "volume_Å3_per_atom": 17.03, "magnetic_order": "ferromagnetic", "kind_of_order_is_decided_in_this_method": false, "net_moment_μB_per_formula_unit": 2.0, "formation_energy_with_spin_orbit_eV_per_atom": -2.693, "band_gap_with_spin_orbit_eV": 0.91, "dimensions_of_bonding": 3, "is_polar": false, "nearest_neighbours_Å": {"P–O": 1.48, "Np–O": 2.08, "Rb–O": 3.0}, "neighbours": {"Rb": "10 O (2 at 3.00, 4 at 3.13 and 4 at 3.36 Å)", "Np": "6 O (2 at 2.08 and 4 at 2.17 Å) [NpO₆ octahedron]", "P": "4 O (1 at 1.48, 2 at 1.56 and 1 at 1.59 Å)", "O1": "1 P at 1.59 Å and 1 Np at 2.08 Å", "O2": "1 P at 1.48 Å and 3 Rb (1 at 3.00 and 2 at 3.36 Å)", "O3": "1 P at 1.56 Å, 1 Np at 2.17 Å and 1 Rb at 3.13 Å"}, "lowest_mixture_of_other_formulas": [{"formula": "NpO(PO4)", "space_group": "P-1", "share_of_atoms": 0.583, "formation_energy_eV_per_atom": -2.887, "structure_is_by_analogy": true}, {"formula": "RbPO3", "space_group": "P2_1/c", "share_of_atoms": 0.417, "formation_energy_eV_per_atom": -2.446, "structure_is_from": "the Materials Project"}], "energy_above_that_mixture_meV_per_atom": 25}, "structure": {"cell": {"a": 8.739, "b": 5.515, "c": 8.507, "beta": 94.61}, "sites": [["Rb", "2a", 0, 0, 0], ["Np", "2c", 0, 0, 0.5], ["P", "4i", 0.3657, 0, 0.7106], ["O", "4i", 0.2331, 0, 0.572], ["O", "4i", 0.309, 0, 0.8696], ["O", "8j", 0.0355, 0.2732, 0.3227]], "relaxed_in": "r²SCAN", "before_relaxation": {"source": "a calculated one from the Alexandria database", "space_group": "C2/m", "cell": {"a": 9.035, "b": 5.537, "c": 8.701, "beta": 92.69}, "sites": [["Rb", "2a", 0, 0, 0], ["Np", "2c", 0, 0, 0.5], ["P", "4i", 0.3562, 0, 0.7107], ["O", "4i", 0.2204, 0, 0.5879], ["O", "4i", 0.3114, 0, 0.8734], ["O", "8j", 0.0488, 0.2728, 0.3304]]}}, "notes_on_the_results": {"notes": ["Through its 6 O, Np shares corners with 6 P. Through its 4 O, P shares corners with 3 Np. That count leaves out Rb.", "The magnetic order is undecided, since the lowest states are too close to rank with confidence.", "The band gap is direct, at the zone-boundary point k = (1, 0, 0). Both edges of the gap belong to the majority spin. The conduction bands are as low at the zone-boundary point k = (1, 0, −0.5), to within 0.01 eV. r²SCAN puts the filled 5f levels of neptunium too high and the empty ones too low, so the real gap may be much wider than r²SCAN's, as it was by 1.5 to 2 eV in our tests of three dioxides. Here k is in the reciprocal axes of the conventional cell."]}, "run_times": {"relaxation_and_ground_state": ["The learned potential PET-OMat, first guess at the structure, which DFT may not use (12 atoms): 10 s on 4 vCPUs (AMD EPYC).", "r²SCAN single point, 9 runs: from 7 s (12 atoms, 48 k-points, light settings) to 37 s (24 atoms, 25 k-points, spin-polarised, light settings) on 4 vCPUs (Intel Xeon), summing to 4.1 min.", "r²SCAN single point, 12 runs (spin-polarised): from 11 s (24 atoms, 24 k-points, light settings) to 51 s (24 atoms, 98 k-points) on 16 vCPUs, summing to 5.1 min.", "r²SCAN relaxation (12 atoms, 50 k-points, spin-polarised, 12 steps): 41 s on 16 vCPUs (AMD EPYC).", "r²SCAN single point with band energies, 2 runs (12 atoms, 196 k-points, spin-polarised): 19 s (bands at 10 k-points) and 29 s (bands at 80 k-points) on 16 vCPUs (Intel Xeon).", "r²SCAN single point with band energies (12 atoms, 30 k-points, bands at 13 k-points, spin-polarised): 19 s on 4 vCPUs (Intel Xeon).", "r²SCAN+SOC single point with band energies, 2 runs (12 atoms, 30 k-points): 36 s (bands at 13 k-points) and 2.4 min (with a search for the band edges over many further k-points) on 16 vCPUs (Intel Xeon).", "Together these used 2.9 vCPU-hours."]}}